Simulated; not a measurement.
{"formula": "InAlF4", "space_group": "C2/c", "property": "electric field gradients and quadrupole couplings", "method": {"name": "r²SCAN", "program": "dft", "known_error": "In our tests on 74 crystals, 83 quadrupole couplings of various elements lay typically 10% from the measured ones, and within 25% four times in five, though small ones can be far off."}, "notes": ["The gradients are for atoms at rest. Vzz is the tensor's principal value of largest size. A coupling is the size of eQVzz/h, for the isotope's tabulated quadrupole moment Q (Stone, IAEA, INDC(NDS)-0833, 2021). A site's number counts its element's sites in the structure's order.", "Spin–orbit coupling is left out, which can move the gradients at and beside In. In our tests it moved some heavy elements' by next to nothing, and Bi's in Bi₂Se₃ by over half.", "The remaining notes are on the crystal's structure and ground state.", "The gap of a halide in r²SCAN is typically 25 to 35% too narrow, by our tests."], "values": {"sites": {"In": {"Vzz_1e21_V_per_m2": -4.97, "asymmetry": 0.1, "isotope": "115In", "quadrupole_coupling_size_MHz": 92.8, "highest_NQR_line_MHz": 15.5}, "Al": {"Vzz_1e21_V_per_m2": -2.1, "asymmetry": 0.02, "Vzz_axis": "towards a neighbouring F", "isotope": "27Al", "quadrupole_coupling_size_MHz": 7.43, "highest_NQR_line_MHz": 2.23}, "F1": {"Vzz_1e21_V_per_m2": 7.46, "asymmetry": 0.07}, "F2": {"Vzz_1e21_V_per_m2": 11.0, "asymmetry": 0.1}}}, "structure": {"cell": {"a": 13.576, "b": 4.956, "c": 5.133, "beta": 111.31}, "sites": [["In", "4e", 0, 0.2401, 0.25], ["Al", "4c", 0.25, 0.25, 0], ["F", "8f", 0.1158, 0.3527, 0.8809], ["F", "8f", 0.219, 0.0267, 0.6956]], "relaxed_in": "r²SCAN", "starting_structure": "a calculated one from the Alexandria database"}, "ground_state": {"method": "r²SCAN", "program": "dft", "energy_above_hull_meV_per_atom": 22, "magnetic_order": "none"}, "notes_on_the_results": {"notes": ["Among the atoms of Al, Vzz lies along 2 different directions.", "By Löwdin's projections, Al's p orbital along the axis of Vzz holds 0.38 electrons, and the two across it 0.36 each on average. These counts move charge from anions to cations, so they compare only between sites with like neighbours, and to about 0.03 electron. In our tests an imbalance of under 0.2 electron followed the gradient poorly."]}, "run_times": {"this_property": ["r²SCAN single point with electric field gradients (12 atoms, 243 k-points): 10 s on 4 vCPUs (AMD EPYC).", "r²SCAN single point (12 atoms, 243 k-points): 17 s on 4 vCPUs (AMD EPYC).", "Together these used 1.8 vCPU-minutes."]}}